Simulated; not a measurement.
{"series": "Core levels of the products of the adsorption of fluorinating gases on amorphous Si₃N₄ with 4.3 NH₂ and 4.3 NH per nm²", "what_changes": "the gas", "about": "These values are gathered from the members' own records, and the series may have further members that aren't given here. A pair of members is compared in the methods that have both. The methods disagree on it if two put it in opposite orders, each by more than any stated margin, and it's otherwise too close to tell if one is within that margin. Signs are counted likewise. A percentage is null where the mean size is within the margin. Agreement between methods doesn't show that they're right.", "quantities": [{"quantity": "F 1s binding energy from the clean face's vacuum level, in eV", "methods_and_checks": ["Plane-wave PAW DFT in VASP 6.6.1, as the difference of total energies with and without a core hole, corrected on a surface for the hole's periodic images. Each functional takes the same structure, which r²SCAN+rVV10 in our DFT code relaxed, mostly from a learned potential's proposal. Each element's binding energies are tied to one measured line, so the functionals' agreement on their size shows little, and it's their changes between members that test them. The runs have a frozen core, and on our test molecules r²SCAN's 2p shifts of Al, Si, P and S were on average 6 to 7% larger than all-electron PySCF's, by up to 0.6 eV, and some metals' were off by as large a share or more. A small shift whose initial- and final-state parts nearly cancel can be off by a larger one. A member with unlike atoms of an element gives the sort that its note names. Unless the quantity names an element, that atom can be of another element from one member to the next, as the one that binds comes first. Outside metals each face has its own zero, its vacuum level, so a change of binding energy between faces includes that of their potentials, and spectra wouldn't show it as it stands. Members can differ in their site and coverage, and their own records have the known errors."], "members": [{"member": "F2", "note": "1s of F, bonded to Si of the surface; the mean of 1 at 689.62 and 1 at 690.04 in r²SCAN; its sort is unchecked against measurements", "r²SCAN": 689.83, "HSE06": 689.74, "PBEsol": 689.77}, {"member": "NF3", "note": "1s of F, bonded to Si of the surface; the mean of 1 at 689.11 and 1 at 690.01 in r²SCAN; its sort is unchecked against measurements", "r²SCAN": 689.56, "HSE06": 689.45, "PBEsol": 689.54}, {"member": "XeF2", "note": "1s of F, bonded to Si of the surface; the mean of 1 at 689.14 and 1 at 690.38 in r²SCAN; its sort is unchecked against measurements", "r²SCAN": 689.76, "HSE06": 689.66, "PBEsol": 689.71}], "agreement": {"margin": 0.1, "all methods": {"on_each_member's_sign": {"agree": 3, "disagree": 0}, "on_each_pair's_order": {"agree": 2, "disagree": 0, "too_close_to_tell": 1}}, "HSE06 against r²SCAN": {"on_each_member's_sign": {"agree": 3, "disagree": 0}, "on_each_pair's_order": {"agree": 2, "disagree": 0, "too_close_to_tell": 1}, "mean_difference": -0.1, "mean_absolute_difference_as_percent_of_the_mean_size": 0.0, "mean_absolute_difference_in_changes_between_members_as_percent_of_their_mean_size": 7.4}, "PBEsol against r²SCAN": {"on_each_member's_sign": {"agree": 3, "disagree": 0}, "on_each_pair's_order": {"agree": 2, "disagree": 0, "too_close_to_tell": 1}, "mean_difference": -0.0433, "mean_absolute_difference_as_percent_of_the_mean_size": 0.0, "mean_absolute_difference_in_changes_between_members_as_percent_of_their_mean_size": 14.8}}}, {"quantity": "shift of the named atom's line from the free molecule's, in eV", "methods_and_checks": ["Plane-wave PAW DFT in VASP 6.6.1, as the difference of total energies with and without a core hole, corrected on a surface for the hole's periodic images. Each functional takes the same structure, which r²SCAN+rVV10 in our DFT code relaxed, mostly from a learned potential's proposal. Each element's binding energies are tied to one measured line, so the functionals' agreement on their size shows little, and it's their changes between members that test them. The runs have a frozen core, and on our test molecules r²SCAN's 2p shifts of Al, Si, P and S were on average 6 to 7% larger than all-electron PySCF's, by up to 0.6 eV, and some metals' were off by as large a share or more. A small shift whose initial- and final-state parts nearly cancel can be off by a larger one. A member with unlike atoms of an element gives the sort that its note names. Unless the quantity names an element, that atom can be of another element from one member to the next, as the one that binds comes first. Outside metals each face has its own zero, its vacuum level, so a change of binding energy between faces includes that of their potentials, and spectra wouldn't show it as it stands. Members can differ in their site and coverage, and their own records have the known errors."], "members": [{"member": "F2", "note": "1s of F, bonded to Si of the surface; the mean of 1 at -7.12 and 1 at -6.71 in r²SCAN; counted from free F2's F bonded to F; its sort is unchecked against measurements", "r²SCAN": -6.92, "HSE06": -6.99, "PBEsol": -7.07}, {"member": "NF3", "note": "1s of F, bonded to Si of the surface; the mean of 1 at -5.69 and 1 at -4.78 in r²SCAN; counted from free NF3's F bonded to N; its sort is unchecked against measurements", "r²SCAN": -5.23, "HSE06": -5.4, "PBEsol": -5.23}, {"member": "XeF2", "note": "1s of F, bonded to Si of the surface; the mean of 1 at -2.20 and 1 at -0.97 in r²SCAN; counted from free XeF2's F bonded to Xe; its sort is unchecked against measurements", "r²SCAN": -1.58, "HSE06": -1.56, "PBEsol": -1.75}], "agreement": {"margin": 0.1, "all methods": {"on_each_member's_sign": {"agree": 3, "disagree": 0}, "on_each_pair's_order": {"agree": 3, "disagree": 0}}, "HSE06 against r²SCAN": {"on_each_member's_sign": {"agree": 3, "disagree": 0}, "on_each_pair's_order": {"agree": 3, "disagree": 0}, "mean_difference": -0.0733, "mean_absolute_difference_as_percent_of_the_mean_size": 1.9, "mean_absolute_difference_in_changes_between_members_as_percent_of_their_mean_size": 3.6}, "PBEsol against r²SCAN": {"on_each_member's_sign": {"agree": 3, "disagree": 0}, "on_each_pair's_order": {"agree": 3, "disagree": 0}, "mean_difference": -0.107, "mean_absolute_difference_as_percent_of_the_mean_size": 2.3, "mean_absolute_difference_in_changes_between_members_as_percent_of_their_mean_size": 3.2}}}, {"quantity": "shift from the substrate's own line, of a surface atom that the species has changed, in eV", "methods_and_checks": ["Plane-wave PAW DFT in VASP 6.6.1, as the difference of total energies with and without a core hole, corrected on a surface for the hole's periodic images. Each functional takes the same structure, which r²SCAN+rVV10 in our DFT code relaxed, mostly from a learned potential's proposal. Each element's binding energies are tied to one measured line, so the functionals' agreement on their size shows little, and it's their changes between members that test them. The runs have a frozen core, and on our test molecules r²SCAN's 2p shifts of Al, Si, P and S were on average 6 to 7% larger than all-electron PySCF's, by up to 0.6 eV, and some metals' were off by as large a share or more. A small shift whose initial- and final-state parts nearly cancel can be off by a larger one. A member with unlike atoms of an element gives the sort that its note names. Unless the quantity names an element, that atom can be of another element from one member to the next, as the one that binds comes first. Outside metals each face has its own zero, its vacuum level, so a change of binding energy between faces includes that of their potentials, and spectra wouldn't show it as it stands. Members can differ in their site and coverage, and their own records have the known errors."], "members": [{"member": "F2", "note": "2p3/2 of surface Si bonded to 3 N, and to F of the species; the mean of 1 at 0.26 and 1 at 0.67 in r²SCAN; its sort is unchecked against measurements", "r²SCAN": 0.46, "HSE06": 0.48, "PBEsol": 0.43}, {"member": "NF3", "note": "2p3/2 of surface Si bonded to 3 N, and to F of the species; its sort is unchecked against measurements", "r²SCAN": 0.53, "HSE06": 0.53, "PBEsol": 0.49}, {"member": "ClF3", "note": "2p3/2 of surface Si bonded to 3 N, and to F of the species; its sort is unchecked against measurements", "HSE06": 0.63, "PBEsol": 0.49}, {"member": "XeF2", "note": "2p3/2 of surface Si bonded to 3 N, and to F of the species; its sort is unchecked against measurements", "r²SCAN": 1.09, "HSE06": 1.13, "PBEsol": 1.03}]}]}